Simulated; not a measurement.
{"formula": "K2AgSbS4", "space_group": "Pnn2", "property": "refractive index and optical absorption", "method": {"name": "r²SCAN+rVV10 by independent particles, moved to HSE06's gap, without excitons, local fields, phonons or spin–orbit coupling", "program": "dft", "known_error": "In our tests on 54 crystals with direct gaps over 1.2 eV, it missed the refractive index measured below the gap by 3% on average, while Abbe numbers were about a quarter too high, and absorption near the edge was often only half the measured."}, "notes": ["If p, d or f levels of Sb form a band edge, spin–orbit coupling mixes them, which can brighten a weak or forbidden transition, though not one that parity forbids, and can shrink the spread between polarisations.", "The onsets share the error of HSE06's gap. In our tests on 80 compounds of Cu or Ag, HSE06 missed the measured gap by 0.35 eV on average, and was usually too narrow.", "The remaining notes are on the crystal's structure and ground state.", "r²SCAN+rVV10 puts Cu's and Ag's filled d levels too high, so such a compound's gap is typically 0.6 to 1.1 eV too narrow, and can close."], "values": {"refractive_index_at_long_wavelengths": 2.21, "electronic_permittivity": 4.9, "refractive_index_at_589_nm": 2.38, "refractive_index_at_589_nm_by_polarisation": {"along a": 2.42, "along b": 2.41, "along c": 2.32}, "birefringence_at_long_wavelengths": 0.094, "birefringence_at_589_nm": 0.099, "abbe_number": null, "onset_of_direct_absorption_at_1_per_μm_eV": 2.48, "onset_above_band_gap_eV": 0.28, "onset_of_direct_absorption_at_10_per_μm_eV": 2.72, "direct_absorption_at_589_nm_per_μm": 0, "efficiency_of_an_ideal_solar_cell_0.5_μm_thick_by_direct_absorption_percent": 13.9}, "structure": {"cell": {"a": 10.212, "b": 10.494, "c": 7.852}, "sites": [["K", "2a", 0, 0, 0], ["K", "2b", 0, 0.5, 0.3376], ["K", "4c", 0.2548, 0.2291, 0.4994], ["Ag", "2a", 0, 0, 0.5125], ["Ag", "2b", 0, 0.5, 0.7968], ["Sb", "4c", 0.2281, 0.7742, 0.5001], ["S", "4c", 0.0449, 0.7974, 0.3196], ["S", "4c", 0.075, 0.2783, 0.8438], ["S", "4c", 0.2145, 0.9486, 0.6881], ["S", "4c", 0.2182, 0.577, 0.64]], "relaxed_in": "r²SCAN+rVV10", "starting_structure": "a measured one from the Crystallography Open Database"}, "ground_state": {"method": "r²SCAN+rVV10", "program": "dft", "energy_above_hull_meV_per_atom": 2, "magnetic_order": "none"}, "notes_on_the_results": {"notes": ["Every transition is moved up by 0.69 eV, which makes the least direct gap 2.20 eV, as in HSE06. That is also its band gap.", "The transition across r²SCAN+rVV10's least direct gap, at Γ, is weak: its Kane energy 2|p|²/m is 0.45 eV, as a mean over polarisations (0.00 along a, 0.00 along b and 1.4 along c). The first transition at that point whose mean Kane energy is 1 eV or more lies 1.00 eV higher.", "Some polarisation reaches 1 per μm at 2.24 eV, and at 2.57 eV all of them do, a spread of 0.33 eV. By axis, it is first reached at 2.50 eV along a, 2.57 eV along b and 2.24 eV along c.", "Up to 9 eV, the mean ε₂, smoothed by 0.1 eV, has 6 peaks, of which the lowest in energy and the most prominent are 1.5 at 2.8 eV, 4.1 at 4.1 eV, 6.4 at 5.7 eV and 6.2 at 7.6 eV.", "The mean index rises by 0.2570 from 656 to 486 nm, for an Abbe number of 5.4, which doesn't count, since the crystal absorbs at or near those wavelengths.", "Sunlight (AM1.5G) offers 10.6 mA/cm² above the band gap of 2.20 eV, of which a film 500 nm thick on a mirror, with no reflection at its front, absorbs 8.0. With only the radiative loss of a perfect absorber with that gap, a film's efficiency would be 13.9%."]}, "run_times": {"this_property": ["HSE06 single point with band energies (32 atoms, 12 k-points, bands at 6 k-points): 44 s on 32 vCPUs (AMD EPYC).", "r²SCAN+rVV10 single point with independent-particle optics (32 atoms, 24 k-points, 12-point k-mesh for the optics, 303 bands, k·p interpolation between the k-points): 73 s on 16 vCPUs (AMD EPYC).", "r²SCAN+rVV10 single point with independent-particle optics (32 atoms, 24 k-points, 1 k-point for the optics, 57 empty bands): 43 s on 16 vCPUs (AMD EPYC).", "Together these used 54 vCPU-minutes."]}}